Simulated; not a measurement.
{"formula": "Ni2SiO4", "space_group": "Pnma", "property": "vacancy", "of": {"defect": "O vacancy", "site": ["O", "4c", 0.055, 0.25, 0.7171], "charge": 0}, "method": {"name": "r²SCAN+U (U = 2.4 eV on Ni) supercell, relaxed in a fixed cell", "program": "dft"}, "notes": ["Those differ slightly, which adds to the error of any difference between the runs, and can by itself fail a check.", "It is in an antiferromagnetic supercell of 112 atoms that repeats every 11.2 Å.", "With a U, the energy of elemental O has a shift that is fitted to measured formation enthalpies.", "In the compound the chemical potential of O is at most its element's, and wherever it is lower, the vacancy costs less by as much.", "Only the neutral defect was calculated, though in a crystal with a gap a charged one may cost less.", "An element's sites are numbered in the order in which the structure lists them.", "The remaining notes are on the crystal's structure and ground state.", "In our tests on oxides of divalent Mn or Ni, the gap in r²SCAN with a U was mostly too narrow, by up to 1.8 eV.", "r²SCAN+U can choose the wrong magnetic order, or give one to a crystal that really has none."], "caution": "Some of these results are doubtful; see the notes after them.", "values": {"formation_energy_with_its_atom_put_in_its_element_eV": 5.64, "element_as": "O₂'s fitted energy", "change_of_net_moment_muB": 0.0}, "structure": {"cell": {"a": 10.14, "b": 5.92, "c": 4.735}, "sites": [["Ni", "4a", 0, 0, 0], ["Ni", "4c", 0.2268, 0.25, 0.4928], ["Si", "4c", 0.4058, 0.25, 0.9267], ["O", "4c", 0.055, 0.25, 0.7171], ["O", "4c", 0.4065, 0.25, 0.2682], ["O", "8d", 0.163, 0.5301, 0.2744]], "relaxed_in": "r²SCAN+U (U = 2.4 eV on Ni)", "starting_structure": "a measured one from the Crystallography Open Database"}, "ground_state": {"method": "r²SCAN+U", "program": "dft", "energy_above_hull_meV_per_atom": 0, "magnetic_order": "antiferromagnetic"}, "notes_on_the_results": {"notes": ["Of the sites that DFT relaxed, the cheapest is O1.", "Relaxing moves the nearest atom, Si, by 0.15 Å inwards.", "The crystal's gap in r²SCAN+U is 3.88 eV, and the vacancy leaves 1.0 electrons in it, about 0.5 eV above the valence band, and 1.0 electrons in it, about 1.0 eV above the valence band, and 2.0 empty states in it, about 3.4 eV above the valence band. Further empty levels lie down to about 0.2 eV under the conduction band.", "Taken as a simple anion's, the vacancy frees two electrons. A U can hold them on single atoms, so relaxations were started with them on chosen atoms, and with none chosen. In the lowest, no single atom with a U takes up much of them. Every start ended in that state. Other placements may be lower.", "A learned potential (PET-OMat) gave DFT its first guesses, and found no other low minimum by pushing the atoms around this vacancy. Also relaxed: another O1, 0.01 eV higher (its largest move is Si's 0.15 Å and its highest filled level lies about 1.1 eV above the valence band); O3, 0.13 eV higher (its largest move is Si's 0.15 Å and its highest filled level lies about 1.0 eV above the valence band); O2, 0.13 eV higher (its largest move is Si's 0.18 Å and its highest filled level lies about 0.6 eV above the valence band); another O2, 0.16 eV higher; another O3, 0.17 eV higher."]}, "run_times": {"this_property": ["The learned potential PET-OMat, relaxations of a supercell with a vacancy (111 atoms, 6 defect positions): 2.5 min on 16 vCPUs (AMD EPYC).", "r²SCAN+U relaxation in a fixed cell, 18 runs (4 k-points, spin-polarised): from 68 s (111 atoms, 4 steps) to 3.4 min (111 atoms, 7 steps) on 16 vCPUs (AMD EPYC), summing to 31 min.", "r²SCAN+U single point, 2 runs (56 atoms, spin-polarised): 41 s (8 k-points) and 2.5 min (32 k-points) on 4 vCPUs (Intel Xeon).", "r²SCAN+U single point, 4 runs (111 atoms, 16 k-points, spin-polarised): 2.0 to 3.1 min each on 16 vCPUs (AMD EPYC), summing to 11 min.", "r²SCAN+U relaxation in a fixed cell (111 atoms, 4 k-points, spin-polarised, 5 steps): 15 min on 16 vCPUs (AMD EPYC).", "Together these used 16 vCPU-hours.", "Its runs, timed or not, include those on the perfect crystal, but not any shared ones behind its element's energy."]}}